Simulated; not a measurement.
{"formula": "K3Ce3HfS8", "space_group": "R-3m", "property": "magnetic ground state among collinear orders", "method": {"name": "r²SCAN+rVV10", "program": "dft", "known_error": "On compounds of Ce, Yb and the actinides in our tests, it told rightly whether a magnet has a net moment or is an antiferromagnet in 29 of 41, and gave moments to 30 of 43 that have no magnetic order. Its competing phases and elements may have used any of our builds. Put on one zero, their energies agreed within 0.13 meV per atom in nine of ten, but about one magnetic run in fifty ended in another state."}, "notes": ["The moments are spins alone, and a site's is that within a sphere whose radius is about 0.4 of its atom's shortest bond.", "The values with spin–orbit coupling rest on a further run, with no atom moved and the spins started along c. All the others leave it out. A small change in Ce's spin doesn't show that the coupling matters little.", "r²SCAN leaves the 4f electron of trivalent Ce at the Fermi level, which can make an insulator a metal. A partly filled 4f shell has several states in r²SCAN, and a calculation can end in one that is up to 0.1 eV per atom above the lowest.", "Beside the open 4f shell of trivalent Ce, Eu or Yb, the gap in r²SCAN+rVV10 usually opens at the 4f levels, and was 4 to 8 times too narrow in our tests on five oxides.", "The moment on Ce is the spin alone, without the orbital moment, which opposes the spin and is usually larger."], "caution": "Some of these results are doubtful; see the notes after them.", "structure": {"cell": {"a": 8.198, "c": 22.058}, "sites": [["K", "9d", 0.5, 0, 0.5], ["Ce", "9e", 0.5, 0, 0], ["Hf", "3a", 0, 0, 0], ["S", "6c", 0, 0, 0.2629], ["S", "18h", 0.1515, 0.8485, 0.0652]], "relaxed_in": "r²SCAN+rVV10", "starting_structure": "a calculated one from the Alexandria database"}, "values": {"magnetic_order": "ferrimagnetic", "kind_of_order_is_decided_in_this_method": false, "net_moment_μB_per_formula_unit": 1.0, "magnetisation_T": 0.027, "site_moments_μB": {"Ce": [0.99, -0.99]}, "with_spin_orbit": {"sizes_of_spin_moments_μB": {"Ce": 0.98}, "net_spin_moment_μB_per_formula_unit": 0.99}, "without_it_on_the_same_k_points": {"sizes_of_spin_moments_μB": {"Ce": 0.98}, "net_spin_moment_μB_per_formula_unit": 1.0}, "list_of_orders": [{"order": "spins opposed in 2/3 of the Ce–Ce pairs at 4.10 Å, 2/3 at 7.10 Å and 1/3 at 7.72 Å", "energy_meV_per_magnetic_atom": -65}, {"order": "the ground state's order (spins opposed in 2/3 of the Ce–Ce pairs at 4.10 Å, 2/3 at 7.10 Å and 2/3 at 7.72 Å)", "energy_meV_per_magnetic_atom": -65}, {"order": "parallel spins", "energy_meV_per_magnetic_atom": 0}, {"order": "spins opposed in none of the Ce–Ce pairs at 4.10 Å, none at 7.10 Å and all at 7.72 Å", "energy_meV_per_magnetic_atom": 0.0}]}, "ground_state": {"method": "r²SCAN+rVV10", "program": "dft", "energy_above_hull_meV_per_atom": 23}, "notes_on_the_results": {"notes": ["By their coarse meshes of k-points, the list's energies can be several meV off.", "The magnetic order is undecided, since the states that were compared may fill their orbitals differently. The values are for the one that ends lowest. Spins are opposed in 2/3 of the Ce–Ce pairs at 4.10 Å.", "This is the lowest state found from six collinear starts. The list's distances and energies, per Ce, are from rougher runs with fewer k-points, on the structure relaxed from parallel spins. With the full k-points, and relaxed only where that promised a gain, this state lies 65 meV per Ce below parallel spins. Relaxing this order promised next to no gain, so its structure is the one to which the parallel start relaxed. The order that is lowest in the list has no final run to set against this one, so the pattern of the opposed spins is in doubt. The list leaves out further states, from +0.2 up.", "In our runs on such 4f spins, the parallel order and the best opposed one mostly lie within a few meV, so a difference this large probably comes from another filling of the 4f orbitals. So the order is in doubt."]}}